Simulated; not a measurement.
{"material": "amorphous Ti₃₉Si₃₇Hf₂₄ oxide", "family": "amorphous high-κ oxides", "design": {"base": "Ti", "second": "Hf", "second_percent": 24, "third": "Si", "third_percent": 37, "fourth": null, "fourth_percent": 0, "nitrogen": 0}, "nominal_atomic_percent": {"Hf": 8.0, "O": 66.67, "Si": 12.33, "Ti": 13.0}, "method": "One cell of this glass, which learned potentials quenched from the melt and DFT then relaxed. One cell's values scatter about the glass's. Springs kept the hot anions from pairing. So fast a quench leaves more disorder than a real glass has, and the composition may really crystallise or unmix. VASP then calculated the cells in r²SCAN+rVV10 at one k-point, without spin. A learned potential proposes how the ions follow a strain or a field, and directions in which it slides are pinned. That can leave one cell's modulus a fifth too high. The moduli are Voigt's averages, an upper bound. Neighbours are counted within 1.32 times the cation's usual distance to its three nearest anions, and their means are over the cations. The mean bond length averages each kind of bond's median. The formation energy is from the elements' crystals and molecules, with no correction. The electrons' responses are plain r²SCAN's. The spectrum is of independent electrons on a finer mesh, with the empty bands raised by HSE06's shift. Tauc's line is fitted where α is 30,000 to 200,000 per cm, and no gap is given where it ends well below the cells' lowest transitions. The index is at 633 nm, from ε∞ in a finite field, with that spectrum's dispersion.", "check_against_measurements": {"summary": "Against measurements on dense films and bulk glasses of oxides and oxynitrides, this method's mean error, and its root-mean-square error in a change, were: density 1% low and 5% (45 cases); Young's modulus 18% low and 21% (29 cases); index 1% high and 3% (34 cases); dielectric constant κ 3% low and 37% (76 cases); Tauc gap 13% low and 23% (31 cases, and 1 with no value). Over amorphous materials of all sorts, they were 1% high and 2% for 50 bond lengths, and 1% high and 13% for 53 coordination numbers. No formation energy or thermal conductivity was compared.", "properties": {"density": {"bar": "met", "least_change_taken_as_resolved": "12%"}, "Young's modulus": {"bar": "missed, with an error in a change of 21% (23% among films), against a bar of 11% and 64% for predicting no change", "least_change_taken_as_resolved": "26%"}, "refractive index": {"bar": "missed, with an error in a change of 4.1% among films, against a bar of 3.5% and 19% for predicting no change", "least_change_taken_as_resolved": "7%"}, "dielectric constant κ": {"bar": "missed, with an error in a change of 37% (45% among films), against a bar of 15% and 90% for predicting no change", "least_change_taken_as_resolved": "57%"}, "Tauc gap": {"bar": "missed, with an error in a change of 23%, against a bar of 9% and 39% for predicting no change", "least_change_taken_as_resolved": "26%"}, "mean bond length": {"bar": "missed, with an error in a change of 2.7% among films, against a bar of 2% and 22% for predicting no change", "least_change_taken_as_resolved": "4%"}, "mean coordination number": {"bar": "missed, with an error in a change of 13% (15% among films), against a bar of 10% and 69% for predicting no change", "least_change_taken_as_resolved": "17%"}}}, "atoms_in_the_cell": {"Hf": 8, "O": 68, "Si": 13, "Ti": 13}, "density_g_per_cm3": 4.493, "youngs_modulus_gpa": 114.642, "mean_coordination": 5.0, "mean_bond_length_angstrom": 1.883, "formation_energy_ev_per_atom": -3.231, "bulk_modulus_gpa": 79.947, "shear_modulus_gpa": 45.457, "failures": [], "structure_from_the_learned_potential": {"cubic_cell_side_angstrom": 10.935, "positions_angstrom": {"Hf": [[8.301, 3.902, 6.614], [6.051, 10.433, 3.54], [3.716, 9.19, 7.717], [6.776, 2.822, 1.636], [6.533, 4.084, 9.488], [6.917, 9.26, 7.174], [9.802, 3.322, 0.208], [1.214, 0.846, 10.056]], "O": [[2.508, 9.555, 0.992], [1.728, 8.848, 7.39], [9.863, 8.207, 3.758], [4.011, 7.347, 8.773], [7.532, 4.152, 2.714], [10.89, 0.152, 8.206], [5.947, 5.994, 9.685], [4.662, 6.024, 2.981], [10.889, 3.444, 1.894], [10.17, 0.956, 3.464], [5.296, 1.676, 7.138], [9.359, 5.883, 2.608], [9.872, 10.097, 5.712], [4.829, 1.374, 4.481], [4.408, 5.33, 6.964], [5.046, 2.697, 9.286], [3.225, 1.288, 0.113], [6.507, 7.04, 1.37], [1.048, 0.965, 1.215], [0.077, 6.821, 5.832], [7.096, 2.593, 5.573], [5.252, 8.085, 6.744], [9.631, 10.204, 1.298], [9.661, 2.078, 6.705], [1.77, 8.496, 4.736], [10.85, 4.255, 9.806], [7.1, 6.495, 3.863], [7.875, 0.004, 8.182], [0.893, 6.194, 8.222], [10.753, 7.608, 1.312], [10.057, 8.123, 7.813], [8.391, 8.13, 10.63], [3.63, 3.654, 4.969], [2.687, 10.133, 9.412], [2.927, 4.999, 9.524], [10.183, 1.664, 9.97], [6.439, 10.818, 5.595], [5.535, 8.547, 3.423], [2.655, 10.517, 3.489], [7.749, 2.526, 8.549], [1.935, 2.568, 9.352], [0.883, 6.459, 3.4], [8.753, 4.768, 4.945], [2.001, 7.517, 10.265], [1.209, 0.004, 5.698], [6.204, 0.834, 10.637], [4.777, 10.895, 1.799], [6.842, 4.918, 7.603], [6.975, 1.29, 2.951], [4.01, 6.389, 0.453], [3.631, 10.036, 5.921], [2.869, 3.924, 0.984], [7.097, 10.134, 1.628], [4.951, 3.267, 2.687], [7.92, 3.956, 10.917], [9.512, 5.333, 7.465], [2.018, 4.034, 7.0], [0.447, 9.626, 10.294], [8.627, 1.854, 1.213], [2.687, 2.047, 2.963], [5.348, 10.337, 8.283], [0.689, 2.488, 4.642], [5.556, 9.118, 10.722], [6.957, 7.834, 8.522], [8.116, 10.09, 3.805], [2.586, 6.041, 5.336], [5.386, 3.921, 0.383], [7.988, 8.365, 5.777]], "Si": [[3.169, 4.738, 6.095], [5.91, 7.062, 2.904], [3.977, 2.624, 3.796], [2.344, 9.979, 4.975], [3.262, 6.533, 9.988], [5.887, 10.466, 0.612], [10.506, 6.587, 7.364], [1.367, 6.943, 4.868], [10.448, 7.042, 2.786], [8.971, 9.104, 4.756], [5.978, 1.467, 5.708], [1.986, 9.092, 10.478], [8.18, 5.333, 3.572]], "Ti": [[1.341, 4.507, 8.657], [3.477, 2.965, 10.447], [8.633, 0.393, 2.319], [4.276, 4.923, 1.548], [10.697, 1.15, 5.288], [9.232, 1.24, 8.335], [6.649, 7.622, 10.566], [2.852, 0.202, 1.812], [0.722, 2.143, 2.769], [6.065, 1.077, 8.683], [5.596, 6.504, 7.787], [9.932, 8.815, 0.286], [0.136, 9.545, 7.195]]}}, "structure_relaxed_by_dft": {"cubic_cell_side_angstrom": 10.899, "positions_angstrom": {"Hf": [[8.308, 3.886, 6.579], [6.014, 10.395, 3.532], [3.709, 9.156, 7.705], [6.729, 2.789, 1.596], [6.487, 4.058, 9.429], [6.898, 9.224, 7.145], [9.743, 3.314, 0.209], [1.201, 0.839, 10.026]], "O": [[2.466, 9.53, 0.99], [1.73, 8.815, 7.349], [9.826, 8.188, 3.708], [3.991, 7.325, 8.746], [7.5, 4.12, 2.676], [10.873, 0.178, 8.146], [5.887, 5.955, 9.646], [4.62, 5.981, 3.008], [10.843, 3.471, 1.883], [10.159, 0.983, 3.473], [5.294, 1.687, 7.113], [9.322, 5.867, 2.557], [9.889, 10.046, 5.689], [4.824, 1.363, 4.467], [4.371, 5.275, 6.975], [5.006, 2.662, 9.247], [3.209, 1.271, 0.105], [6.439, 6.975, 1.367], [1.031, 0.981, 1.218], [0.059, 6.916, 5.838], [7.096, 2.585, 5.544], [5.238, 8.046, 6.713], [9.629, 10.157, 1.344], [9.652, 2.112, 6.697], [1.803, 8.487, 4.713], [10.768, 4.228, 9.733], [7.074, 6.444, 3.86], [7.864, 10.881, 8.158], [0.934, 6.158, 8.168], [10.741, 7.591, 1.275], [10.022, 8.091, 7.887], [8.328, 8.108, 10.626], [3.622, 3.646, 4.944], [2.677, 10.089, 9.374], [2.91, 4.964, 9.492], [10.139, 1.647, 9.947], [6.431, 10.772, 5.592], [5.51, 8.508, 3.418], [2.739, 10.477, 3.477], [7.723, 2.509, 8.514], [1.912, 2.561, 9.336], [0.877, 6.44, 3.401], [8.772, 4.721, 4.897], [1.962, 7.482, 10.216], [1.254, 0.059, 5.638], [6.218, 0.871, 10.626], [4.769, 10.876, 1.782], [6.836, 4.907, 7.562], [6.946, 1.276, 2.934], [3.971, 6.384, 0.461], [3.661, 10.027, 5.923], [2.838, 3.911, 0.996], [7.088, 10.092, 1.625], [4.936, 3.234, 2.66], [7.863, 3.935, 10.861], [9.5, 5.316, 7.43], [1.993, 3.953, 6.972], [0.422, 9.617, 10.242], [8.613, 1.851, 1.219], [2.674, 2.03, 2.956], [5.342, 10.304, 8.265], [0.704, 2.55, 4.627], [5.525, 9.101, 10.682], [6.911, 7.806, 8.515], [8.087, 10.075, 3.815], [2.539, 6.013, 5.365], [5.334, 3.908, 0.36], [7.995, 8.322, 5.773]], "Si": [[3.136, 4.697, 6.088], [5.876, 7.016, 2.914], [3.965, 2.608, 3.781], [2.383, 9.968, 4.96], [3.231, 6.503, 9.95], [5.881, 10.444, 0.609], [10.485, 6.579, 7.364], [1.358, 6.949, 4.864], [10.42, 7.019, 2.75], [8.961, 9.072, 4.738], [5.975, 1.461, 5.684], [1.954, 9.054, 10.441], [8.163, 5.291, 3.536]], "Ti": [[1.323, 4.456, 8.621], [3.467, 2.964, 10.423], [8.612, 0.396, 2.34], [4.25, 4.92, 1.549], [10.715, 1.199, 5.288], [9.211, 1.232, 8.309], [6.591, 7.587, 10.53], [2.849, 0.212, 1.799], [0.704, 2.164, 2.748], [6.05, 1.076, 8.654], [5.573, 6.464, 7.753], [9.879, 8.797, 0.284], [0.119, 9.487, 7.193]]}}, "run_times": ["melt and quench on the learned potential PET-MAD-S 1.6, 6 runs (99 to 102 atoms): 3,396 to 4,796 s each on 4 vCPUs (Intel Xeon).", "r²SCAN+rVV10 relaxation in VASP, 6 runs (99 to 102 atoms): 335 to 1,222 s each on 16 vCPUs (Intel Xeon).", "r²SCAN response to a field in VASP, 4 runs (99 to 102 atoms): 822 to 1,012 s each on 16 vCPUs (Intel Xeon).", "r²SCAN+rVV10 force constants in VASP, 4 runs (99 to 102 atoms): 619 to 1,031 s each on 16 vCPUs (AMD EPYC, Intel Xeon).", "r²SCAN+rVV10 elastic constants in VASP, 5 runs (99 to 102 atoms): 996 to 2,788 s each on 16 vCPUs (AMD EPYC, Intel Xeon).", "HSE06 levels in VASP, 4 runs (99 to 102 atoms): 132 to 606 s each on 16 vCPUs (AMD EPYC, Intel Xeon).", "r²SCAN optical spectrum in VASP, 4 runs (99 to 102 atoms): 446 to 1,580 s each on 16 vCPUs (AMD EPYC, Intel Xeon).", "r²SCAN+rVV10 elastic constants in VASP, with no result: 1,642 s on 16 vCPUs (AMD EPYC)."]}